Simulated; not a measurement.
{"formula": "La2PdPt4Sb3", "space_group": "P-4m2", "property": "relaxed structure and formation energy", "method": {"name": "r²SCAN", "program": "our DFT code", "known_error": "On compounds other than oxides and halides in our tests, it missed measured formation enthalpies by 0.06 eV per atom and volumes by 1.6% on average. Its competing phases and elements may have used any of our builds. Put on one zero, their energies agreed within 0.13 meV per atom in nine of ten, but about one magnetic run in fifty ended in another state."}, "notes": ["A learned potential took the relaxation's first steps, and DFT finished it. No distortion of lower symmetry was looked for, except any that an order of spins or orbitals brings, so the crystal may be unstable against one.", "The values with spin–orbit coupling rest on a further run, with no atom moved. All the others leave it out. In our tests on six compounds, our DFT code and VASP differed by 0.01 eV per atom on average in the coupling's effect on the formation energy.", "The hull is built from a list of measured and predicted phases of these elements, in the same method. Most of those were relaxed by a learned potential and then loosely by DFT, which in a few left the potential's cell as it was.", "In our tests the cohesive energies of 22 transition metals missed by 0.4 eV per atom on average, and a compound carries its elements' errors in proportion.", "The states at the Fermi level are averaged over about 0.1 eV.", "A label such as Pt1 counts that element's sites, in the structure's order.", "Our list of phases has no other structure of this formula, so none was compared."], "values": {"formation_energy_eV_per_atom": -0.941, "energy_above_hull_meV_per_atom": 40, "cohesive_energy_eV_per_atom": 5.17, "band_gap_eV": 0.0, "states_at_fermi_level_per_eV_per_atom": 0.45, "unenhanced_sommerfeld_coefficient_mJ_per_K2_per_mol_of_atoms": 1.07, "density_g_per_cm3": 11.52, "volume_Å3_per_atom": 22.05, "magnetic_order": "none", "formation_energy_with_spin_orbit_eV_per_atom": -0.913, "band_gap_with_spin_orbit_eV": 0.0, "states_at_fermi_level_with_spin_orbit_per_eV_per_atom": 0.46, "dimensions_of_bonding": 3, "is_polar": false, "nearest_neighbours_Å": {"Pt–Sb": 2.55, "Pd–Pt": 2.66, "La–Pt": 3.45}, "neighbours": {"La": "8 Pt (4 at 3.45 and 4 at 3.53 Å), 2 Pd at 3.47 Å and 6 Sb (2 at 3.47 and 4 at 3.48 Å) [1 more Sb at 4.08 Å]", "Pd": "4 Pt at 2.66 Å, 4 Sb at 3.22 Å and 4 La at 3.47 Å [distorted cuboctahedron]", "Pt1 and Pt2": "4 Sb at 2.66 Å, 4 Pt at 3.22 Å and 4 La at 3.53 Å", "Pt3": "3 Sb (1 at 2.55 and 2 at 2.66 Å), 2 Pd at 2.66 Å and 4 La at 3.45 Å", "Sb1": "4 Pt at 2.66 Å, 4 Pd at 3.22 Å and 4 La at 3.47 Å [distorted cuboctahedron]", "Sb2": "5 Pt (1 at 2.55 and 4 at 2.66 Å) and 4 La at 3.48 Å [1 more La at 4.08 Å]"}, "lowest_mixture_of_other_formulas": [{"formula": "LaPtSb", "space_group": "P6_3mc", "share_of_atoms": 0.487, "formation_energy_eV_per_atom": -1.339, "structure_is_by_analogy": true}, {"formula": "LaPt5", "space_group": "P6/mmm", "share_of_atoms": 0.225, "formation_energy_eV_per_atom": -0.83, "structure_is_from": "the Materials Project"}, {"formula": "PtSb2", "space_group": "Pa-3", "share_of_atoms": 0.15, "formation_energy_eV_per_atom": -0.53, "structure_is_from": "the Materials Project"}, {"formula": "Pd8Sb3", "space_group": "R-3c", "share_of_atoms": 0.138, "formation_energy_eV_per_atom": -0.45, "structure_is_from": "the Materials Project"}], "energy_above_that_mixture_meV_per_atom": 40}, "structure": {"cell": {"a": 4.553, "c": 10.634}, "sites": [["La", "2g", 0, 0.5, 0.2459], ["Pd", "1a", 0, 0, 0], ["Pt", "1c", 0.5, 0.5, 0.5], ["Pt", "1d", 0, 0, 0.5], ["Pt", "2g", 0, 0.5, 0.8698], ["Sb", "1b", 0.5, 0.5, 0], ["Sb", "2g", 0, 0.5, 0.6295]], "relaxed_in": "r²SCAN", "before_relaxation": {"source": "a calculated one from the Alexandria database", "space_group": "P-4m2", "cell": {"a": 4.554, "c": 10.778}, "sites": [["La", "2g", 0, 0.5, 0.2457], ["Pd", "1a", 0, 0, 0], ["Pt", "1c", 0.5, 0.5, 0.5], ["Pt", "1d", 0, 0, 0.5], ["Pt", "2g", 0, 0.5, 0.8678], ["Sb", "1b", 0.5, 0.5, 0], ["Sb", "2g", 0, 0.5, 0.6302]]}}, "notes_on_the_results": {"notes": ["The formation energy is relative to double hcp La, fcc Pd (ferromagnetic in r²SCAN, unlike the real metal; the moments lower that metal by about 10 meV per Pd atom), fcc Pt and rhombohedral Sb.", "No lower state came from starting with parallel or opposed spins."]}, "run_times": {"relaxation_and_ground_state": ["The learned potential PET-MAD, first guess at the structure, which DFT may not use (10 atoms): 9 s on 4 vCPUs (AMD EPYC).", "Our DFT code, r²SCAN single point, 8 runs: from 14 s (10 atoms, 144 k-points, light settings) to 51 s (20 atoms, 72 k-points, spin-polarised, light settings) on 4 vCPUs (AMD EPYC), summing to 3.5 min.", "Our DFT code, r²SCAN single point, 2 runs (20 atoms, 72 k-points, spin-polarised, light settings): 18 to 30 s each on 16 vCPUs (AMD EPYC).", "Our DFT code, r²SCAN relaxation (10 atoms, 196 k-points, 5 steps): 20 s on 16 vCPUs (AMD EPYC).", "Our DFT code, r²SCAN single point with band energies (10 atoms, 196 k-points, bands at 121 k-points): 15 s on 16 vCPUs (AMD EPYC).", "Our DFT code, r²SCAN single point with density of states (10 atoms, 147 k-points, 1,176-point k-mesh for the density of states): 13 s on 16 vCPUs (AMD EPYC).", "Our DFT code, r²SCAN+SOC single point with density of states (10 atoms, 147 k-points, 1,176-point k-mesh for the density of states): 44 s on 16 vCPUs (AMD EPYC).", "Together these used 52 vCPU-minutes."]}}